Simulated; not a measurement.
{"title": "A matched pair for the selective deposition of HfO₂: HfCl₄, with IMe as the inhibitor, on Cu(111) and on SiO₂", "precursor": "HfCl₄ [hafnium tetrachloride]", "inhibitor": "IMe [1,3-dimethylimidazol-2-ylidene]", "co-reactant": "H₂O [water]", "series": ["Selective deposition: HfCl₄ [hafnium tetrachloride], after each inhibitor, on two surfaces. The first is bare Cu(111), and the second is amorphous SiO₂ with 4.1 OH per nm²"], "method": "Plane-wave PAW DFT, on periodic slabs. Learned potentials quenched any glass and proposed the poses and paths, and r²SCAN+rVV10 refined the lowest, so it gives the structures, bond lengths and charges. The other functionals' energies are single points on those structures, with hybrids only where the slab has a gap. A lower pose or path may exist, and only a few sorts of first reaction were searched. On a layer those were up to three sorts at what is left of the surface, and one attack on the inhibitor.", "known_errors": "Such calculations failed our test of whether they predict a measured selectivity. A kinetic rule, which we fixed beforehand, turned their energies into a call of growth on one surface, on the other, or with no selectivity. It was right for 22 of 50 published cases (44%), where always saying “no selectivity” is right for 25. Of the 25 selective cases it got 6 and had 3 backwards, and it called 9 of the other 25 selective. Where all the functionals agreed it was right for 19 of 38. On 24 further cases it got 11, as does that same guess. This tests the slabs, the energies and that rule together, and says nothing of any one energy's accuracy. The simpler comparisons of rates that are given here weren't tested themselves, and neither they nor the methods' agreement should be read as a forecast of whether or where a film grows. Each surface is one small, ideal patch, which is taken to stay as it is. A rate is that of the most reactive site that was found, however scarce, so a face with few such sites can seem as reactive as one with many. Steps, grain boundaries, dirt, later reactions, the precursor's decomposition in the gas and the growth of nuclei are left out, so a ratio of first steps' rates isn't a film's selectivity. This method's transition states missed our check against measurements: r²SCAN+rVV10 put 18 of 19, mostly of small molecules on silicon and metals, lower against the gas than experiments do, and was off by 0.38 eV on average (76% of their mean size, or 3.7 decades in a rate at 250 °C), and rev-vdW-DF2 by 0.30 eV (59%). A second check judged r²SCAN+rVV10's mean errors by pass marks that we fixed beforehand. Its measurements are mostly of small molecules, and its desorptions mostly of weakly bound ones, near 200 K. The 55 free-energy barriers to desorption from metals were 22% off, mostly too high, which passes, but is no better than guessing one value for all (rev-vdW-DF2 was 30% off, mostly too low, and misses). Without Au and Ag r²SCAN+rVV10's error is 32%, which would miss. The 31 on bare oxides and graphite were 18% off, which passes (rev-vdW-DF2 was 29% off, and misses). The 20 prefactors of desorption were 1.5 decades off, mostly too high, which only just passes, but is no better than guessing one value for all. The 16 free-energy barriers to a first reaction on metals were 26% off, mostly too low, which misses (rev-vdW-DF2 was 26% off, mostly too low, and misses). The 14 free-energy barriers to a layer's decomposition on metals were 51% off, mostly too high, which misses, and is no better than guessing one value for all (rev-vdW-DF2 was 50% off, and misses). The worst was four times too high, in a perfect layer that left its fragments no free site, and 3 more layers gave no value. The 10 chances that a precursor reacts at a collision were 4.2 decades off, too high in 8, which misses, and is no better than guessing one value for all (rev-vdW-DF2 was 4.0 decades off, too high in 8, and misses). About half of those references are our estimates from the dose that saturates a face, whereas the calculation is for its best site. The 12 chances that H₂ or CH₄ reacts at a collision with a metal were 1.6 decades off, too high in 12, which passes (rev-vdW-DF2 was 1.0 decades off, too high in 10, and passes). The 43 full layers' densities were 27% off, which misses. On metals the outcome was right for 42 of 43 molecules that react on heating, and 18 of 27 that leave whole, which misses. Another 5 of its slowest cases hadn't ended. No rate was checked for a precursor of Mo, Ru or Hf, on a native oxide, or for any precursor on a layer. The SiO₂ slab isn't in its lowest form. The values here count from the slab as it was prepared, unless they say otherwise.", "definitions": "Energies are electronic ones, in eV, with no zero-point term. A binding energy, a top and a reaction energy count from the surface and the molecule apart, and are negative where they lie lower. A reaction's top is its highest saddle, or what stands in for one, and its products may lie higher still. Its barrier is that top above the whole molecule's bound state, as it's given. No barrier was searched between that state and the gas or a path's start, so the desorption barrier is taken as the binding's size. A reaction's values are those of the site where its path was followed, and its product may lie lower at another. A table of the fastest reaction's rates takes each method's own fastest at each temperature. But on a layer each reaction's way in from the gas was followed too, and gives the top where it's the harder step. A layer's loss counts from the intact layer, with any co-reactant apart. It's that of one of the better-held molecules, so a weaker one may go sooner, and the last ones later. A method that has no value for it is given r²SCAN+rVV10's in the fates. Those and the uptakes are a freshly dosed layer's, before any co-reactant. A star marks what is bound to the surface, and ·H a molecule or ligand that has taken up a hydrogen.", "rates": {"about": "Rates are by transition-state theory, from each named method's energies on r²SCAN+rVV10's structures, with a value for each temperature. The spread is the range of the methods' logarithms. rev-vdW-DF2 and optB88-vdW are close kin, so their agreement shows little. Gases are ideal, with their translation, rigid rotation, symmetry number and spin. Calculated vibrations are r²SCAN+rVV10's harmonic ones, of the whole molecule and of the surface's light atoms that it engages. A small imaginary one counts as real, and any under 50 cm⁻¹ is raised to that. Vibrations from the clean face are r²SCAN+rVV10's harmonic ones for the same sort of state without the inhibitor, so they leave out any entropy that crowding takes. Estimated vibrations come from a rule of ours, which turns a gas's rigid motions into soft vibrations and is fitted to calculated ones, so their prefactors are only typical ones. On 919 calculated states, most of them outside that fit, it misses the free energy's thermal part by 12% on average (about 13-fold in a rate at 280 °C), and by far more with bulky ligands, so it's shifted to match a like calculated state where there is one. Every site is taken to cover 0.2 nm², to match the calculated one, to ignore its neighbours and to trap each molecule that strikes it while it's empty. Desorption follows from that by detailed balance. “At once” marks a constant over kT/h, about 10¹³ s⁻¹, where this theory fails and no spread is given. A reaction's rate is how fast an unreacted site is converted for good, if that were its only reaction. A product can fall back until its by-product leaves, or until a further step uses it up, which is assumed to take a second. Only the time that a site spends unreacted is counted, so a rate can exceed that step's. A layer's group that leaves as a molecule counts as lost only once it's in the gas. An H atom that splits off an arriving molecule on a metal is assumed not to return. The rate includes the wait for a molecule, so it can't exceed the collisions, and methods that all reach that limit may still differ on the barrier. Tunnelling, other conformers and a weakly bound molecule's free gliding are left out, so the spread isn't the whole error. These are single steps on an ideal face, and not rates of growth.", "celsius": [150, 250, 350], "pressures_Pa": {"precursor": 10, "inhibitor": 100, "co-reactant": 100}}, "surfaces": {"Cu(111)": {"is": "bare Cu(111)", "work_function_eV": {"r²SCAN+rVV10": 4.93}}, "SiO₂": {"is": "amorphous SiO₂ with 4.1 OH per nm²", "note": "This is one patch of 1.5 nm² of one glass, whose sites differ from each other and from other patches'. It has strained small rings, and hollows about 5 Å deep.", "slab's_band_edges_from_the_vacuum_eV": {"r²SCAN+rVV10": {"highest_filled": -8.15, "lowest_empty": -1.93}, "HSE06-D3(BJ)": {"highest_filled": -9.09, "lowest_empty": -1.75}}}}, "precursor_on_the_clean_surfaces": {"Cu(111)": {"cell": "0.88 nm², 64 atoms before the gas, 4×4 k-points and 510 eV", "whole_molecule": {"held_by": "4 bonds between its Hf and the face's Cu and 3 bonds between its Cl and the face's Cu", "shortest_distances_Å": {"its Hf to the face's Cu": 2.51, "its Cl to the face's Cu": 2.43}, "its_most_stretched_bond": "Hf–Cl, by 8%", "bader_charge_of_the_bound_molecule_e": -0.3, "binding_energy_eV": {"r²SCAN+rVV10": -1.24, "rev-vdW-DF2": -0.72, "optB88-vdW": -0.78, "spread": "0.52 eV (42%)"}, "vibrations": "calculated", "desorption": {"log10_prefactor_per_second_at_250_C": 16.5, "log10_rate_constant_per_second": {"r²SCAN+rVV10": [3.0, 5.6, 7.4], "rev-vdW-DF2": [9.2, 10.6, 11.6], "optB88-vdW": [8.5, 10.1, 11.1], "spread": [6.2, 5.0, 4.2]}}}, "fastest_reaction_by_r²SCAN+rVV10_at_250_C": {"equation": "HfCl₄ → HfCl₃* + Cl*", "doubts": ["Some of these results are doubtful; see the notes after them."], "sort": "scission of its Hf–Cl bond", "lengths_at_its_top_Å": {"Hf–Cl, parting": 2.95}, "bader_charge_of_the_gas's_atoms_at_its_end_e": -0.21, "barrier_eV": {"r²SCAN+rVV10": 0.13, "rev-vdW-DF2": 0.08, "optB88-vdW": 0.08, "spread": "0.05 eV (38%)"}, "top_eV": {"r²SCAN+rVV10": -1.11, "rev-vdW-DF2": -0.64, "optB88-vdW": -0.7, "spread": "0.47 eV (42%)"}, "reaction_energy_eV": {"r²SCAN+rVV10": -1.19, "rev-vdW-DF2": -0.71, "optB88-vdW": -0.77, "spread": "0.48 eV (40%)"}, "vibrations": "calculated", "log10_prefactor_per_second_at_250_C": 12.8, "notes_on_the_results": {"doubts": ["By r²SCAN+rVV10 at 250 °C its product mostly falls back, so its rate rests on the assumed further step, and would be higher if that is quicker, as when its parts move apart on the metal or one of them desorbs."]}}, "log10_rate_of_the_fastest_reaction_per_site_per_second": {"r²SCAN+rVV10": [0.0, -1.4, -3.1], "rev-vdW-DF2": [-4.6, -6.1, -7.0], "optB88-vdW": [-3.9, -5.5, -6.5], "spread": [4.6, 4.7, 3.9]}}, "SiO₂": {"cell": "1.45 nm², 101 atoms before the gas, 1×1 k-points and 540 eV", "whole_molecule": {"held_by": "2 bonds between its Hf and the face's O and 2 hydrogen bonds between its Cl and the face's H", "shortest_distances_Å": {"its Hf to the face's O": 2.32, "its Cl to the face's H": 2.36}, "its_most_stretched_bond": "Hf–Cl, by 6%", "bader_charge_of_the_bound_molecule_e": -0.04, "binding_energy_eV": {"r²SCAN+rVV10": -1.32, "rev-vdW-DF2": -1.03, "optB88-vdW": -1.28, "HSE06-D3(BJ)": -1.36, "ωB97M-V": -1.44, "spread": "0.41 eV (31%)"}, "vibrations": "calculated", "desorption": {"log10_prefactor_per_second_at_250_C": 17.4, "log10_rate_constant_per_second": {"r²SCAN+rVV10": [3.0, 5.7, 7.6], "rev-vdW-DF2": [6.4, 8.5, 9.9], "optB88-vdW": [3.5, 6.2, 8.0], "HSE06-D3(BJ)": [2.5, 5.4, 7.3], "ωB97M-V": [1.6, 4.6, 6.7], "spread": [4.8, 3.9, 3.2]}}}, "fastest_reaction_by_r²SCAN+rVV10_at_250_C": {"equation": "O–H* + HfCl₄ → O–HfCl₃* + HCl", "sort": "exchange of its Cl with the face's O–H", "lengths_at_its_top_Å": {"O–H, parting": 1.39, "H–Cl, forming": 1.43, "Hf–O, forming": 2.1}, "barrier_eV": {"r²SCAN+rVV10": 0.59, "rev-vdW-DF2": 0.57, "optB88-vdW": 0.59, "HSE06-D3(BJ)": 0.63, "ωB97M-V": 0.72, "spread": "0.15 eV (25%)"}, "top_eV": {"r²SCAN+rVV10": -0.73, "rev-vdW-DF2": -0.47, "optB88-vdW": -0.69, "HSE06-D3(BJ)": -0.73, "ωB97M-V": -0.72, "spread": "0.26 eV (36%)"}, "reaction_energy_with_the_by_product_in_the_gas_eV": {"r²SCAN+rVV10": -0.56, "rev-vdW-DF2": -0.43, "optB88-vdW": -0.59, "HSE06-D3(BJ)": -0.66, "ωB97M-V": -0.67, "spread": "0.24 eV (43%)"}, "desorption_barrier_of_the_by_product_eV": {"r²SCAN+rVV10": 0.5, "rev-vdW-DF2": 0.4, "optB88-vdW": 0.49, "HSE06-D3(BJ)": 0.43, "ωB97M-V": 0.49, "spread": "0.10 eV (20%)"}, "vibrations": "calculated", "log10_prefactor_per_second_at_250_C": 12.5}, "log10_rate_of_the_fastest_reaction_per_site_per_second": {"r²SCAN+rVV10": [4.2, 4.1, 4.0], "rev-vdW-DF2": [4.1, 3.7, 3.1], "optB88-vdW": [4.2, 4.1, 4.0], "HSE06-D3(BJ)": [4.2, 4.1, 4.0], "ωB97M-V": [4.1, 4.1, 4.0], "spread": [0.1, 0.4, 0.9]}}}, "inhibitor_on_the_clean_surfaces": {"Cu(111)": {"cell": "0.88 nm², 64 atoms before the gas, 4×4 k-points and 510 eV", "whole_molecule": {"held_by": "1 bond between its C and the face's Cu", "shortest_distances_Å": {"its C to the face's Cu": 1.98}, "bader_charge_of_the_bound_molecule_e": 0.11, "binding_energy_eV": {"r²SCAN+rVV10": -1.77, "rev-vdW-DF2": -1.48, "optB88-vdW": -1.54, "spread": "0.29 eV (16%)"}, "vibrations": "calculated", "desorption": {"log10_prefactor_per_second_at_250_C": 17.2, "log10_rate_constant_per_second": {"r²SCAN+rVV10": [-2.7, 1.2, 3.7], "rev-vdW-DF2": [0.8, 3.9, 6.1], "optB88-vdW": [0.0, 3.3, 5.5], "spread": [3.5, 2.7, 2.4]}}}, "fastest_reaction_by_r²SCAN+rVV10_at_250_C": {"equation": "IMe → C₅H₇N₂* + H*, by C–H scission", "doubts": ["Some of these results are doubtful; see the notes after them."], "sort": "scission of one of its C–H bonds", "lengths_at_its_top_Å": {"C–H, parting": 1.64}, "bader_charge_of_the_gas's_atoms_at_its_end_e": -0.54, "barrier_eV": {"r²SCAN+rVV10": 1.09, "rev-vdW-DF2": 1.17, "optB88-vdW": 1.27, "spread": "0.18 eV (17%)"}, "top_eV": {"r²SCAN+rVV10": -0.68, "rev-vdW-DF2": -0.31, "optB88-vdW": -0.27, "spread": "0.41 eV (60%)"}, "reaction_energy_eV": {"r²SCAN+rVV10": -1.54, "rev-vdW-DF2": -1.08, "optB88-vdW": -1.08, "spread": "0.46 eV (30%)"}, "vibrations": "calculated", "log10_prefactor_per_second_at_250_C": 12.3, "notes_on_the_results": {"doubts": ["By r²SCAN+rVV10 at 250 °C its H could return within a second, so its rate holds only if that H is carried off."]}}, "log10_rate_of_the_fastest_reaction_per_site_per_second": {"r²SCAN+rVV10": [1.2, 3.3, 4.7], "rev-vdW-DF2": [0.3, 2.6, 3.4], "optB88-vdW": [-0.9, 1.6, 2.9], "spread": [2.1, 1.7, 1.8]}}, "SiO₂": {"cell": "1.45 nm², 101 atoms before the gas, 1×1 k-points and 540 eV", "whole_molecule": "No adsorbed state in which it stays whole is given.", "fastest_reaction_by_r²SCAN+rVV10_at_250_C": {"equation": "O–H* + IMe → O* and (IMe·H)*", "doubts": ["Some of these results are doubtful; see the notes after them."], "sort": "protonation of its carbene by the face's O–H", "bader_charge_of_the_gas's_atoms_at_its_end_e": 0.66, "reaction_energy_eV": {"r²SCAN+rVV10": -2.14, "rev-vdW-DF2": -2.17, "optB88-vdW": -2.38, "HSE06-D3(BJ)": -2.19, "ωB97M-V": -2.01, "spread": "0.37 eV (17%)"}, "vibrations": "calculated", "notes_on_the_results": {"doubts": ["No barrier was found on the path to its product, so its rate is an upper limit."]}}, "log10_rate_of_the_fastest_reaction_per_site_per_second": {"r²SCAN+rVV10": [5.4, 5.4, 3.9], "rev-vdW-DF2": [5.4, 5.4, 4.2], "optB88-vdW": [5.4, 5.4, 5.2], "HSE06-D3(BJ)": [5.4, 5.4, 4.3], "ωB97M-V": [5.4, 5.2, 2.8], "spread": [0.0, 0.2, 2.4]}, "notes_on_the_results": {"doubts": ["No bound state of the whole molecule was found, as the poses that DFT relaxed reacted."]}}}, "inhibitor_layers": {"Cu(111)": {"form": "a layer of C₅H₇N₂ from IMe, held by C–Cu bonds (IMe → C₅H₇N₂* + ½ H₂)", "molecules_in_the_cell": 5, "molecules_per_nm2": 3.4, "height_Å": 5.3, "bonds_to_the_face": {"C–Cu": {"for_each_molecule": 2.0, "mean_Å": 1.99}}, "share_of_the_face_hidden_from_above": 0.92, "widest_opening_from_above_Å": 1.2, "widest_opening_with_one_missing_Å": 2.2, "energy_of_adding_the_first_eV": {"r²SCAN+rVV10": -1.26, "rev-vdW-DF2": -0.97, "optB88-vdW": -1.02, "spread": "0.29 eV (23%)"}, "loss_by_H₂O": {"equation": "C₅H₇N₂* + H₂O → IMe + OH*", "doubts": ["Some of these results are doubtful; see the notes after them."], "top_eV": {"r²SCAN+rVV10": 0.32, "rev-vdW-DF2": 0.48, "optB88-vdW": 0.43, "spread": "0.16 eV (50%)"}, "reaction_energy_with_the_by_product_in_the_gas_eV": {"r²SCAN+rVV10": 0.61, "rev-vdW-DF2": 0.49, "optB88-vdW": 0.54, "spread": "0.12 eV (20%)"}, "vibrations": "calculated", "log10_rate_per_molecule_per_second": {"r²SCAN+rVV10": [-1.8, -1.2, -0.7], "rev-vdW-DF2": [-3.7, -2.7, -2.0], "optB88-vdW": [-3.1, -2.2, -1.6], "spread": [1.9, 1.5, 1.3]}, "notes_on_the_results": {"doubts": ["The layer is crowded, in that its weakest molecule gains 0.6 eV less than a lone one in r²SCAN+rVV10. Any one molecule's loss can relieve that, so a fast loss may only thin the layer."]}}}, "SiO₂": {"form": "a layer of C₅H₉N₂ from IMe, in place of some of the face's H (IMe + H* → C₅H₉N₂*)", "doubts": ["Some of these results are doubtful; see the notes after them."], "molecules_in_the_cell": 1, "molecules_per_nm2": 0.7, "height_Å": 2.6, "share_of_the_face_hidden_from_above": 0.25, "widest_opening_from_above_Å": 9.8, "face's_protons_left_in_the_cell": {"O–H": 5}, "energy_of_adding_the_first_eV": {"r²SCAN+rVV10": -2.24, "rev-vdW-DF2": -2.24, "optB88-vdW": -2.5, "HSE06-D3(BJ)": -2.26, "ωB97M-V": -2.17, "spread": "0.33 eV (15%)"}, "notes_on_the_results": {"doubts": ["The layer that we call full hides 25% of the face, not counting the face's own groups, and has an opening 9.8 Å wide. One more molecule can be added, and only our criterion on its energy stops the layer there."]}}}, "precursor_on_a_full_layer": {"SiO₂": {"note": "These take the layer as given, though r²SCAN+rVV10 doesn't show it to stay at 350 °C.", "cell": "1.45 nm², with 116 atoms in the slab and its layer, 1×1 k-points and a cutoff of 540 eV", "doubts": ["Some of these results are doubtful; see the notes after them."], "not_searched": ["No attack on the inhibitor was searched, since none of the usual sorts suits it and this precursor."], "whole_molecule": {"held_by": "bonding of its Hf to the face's O and hydrogen bonding of its Cl to the face's H", "shortest_distances_Å": {"its Cl to the face's H": 2.05, "its Hf to the face's O": 2.01}, "height_of_its_Hf_above_the_undisturbed_layer's_highest_heavy_atom_Å": 0.1, "bader_charge_of_the_bound_molecule_e": -0.12, "binding_energy_eV": {"r²SCAN+rVV10": -2.37, "rev-vdW-DF2": -1.97, "optB88-vdW": -2.23, "HSE06-D3(BJ)": -2.41, "ωB97M-V": -2.52, "spread": "0.55 eV (23%)"}, "vibrations": "estimated", "desorption": {"log10_prefactor_per_second_at_250_C": 18.0, "log10_rate_constant_per_second": {"r²SCAN+rVV10": [-10.4, -4.9, -1.3], "rev-vdW-DF2": [-5.6, -1.1, 2.0], "optB88-vdW": [-8.7, -3.6, -0.1], "HSE06-D3(BJ)": [-10.8, -5.3, -1.5], "ωB97M-V": [-12.1, -6.4, -2.5], "spread": [6.5, 5.3, 4.5]}}}, "fastest_reaction_by_r²SCAN+rVV10_at_250_C": {"equation": "O–H* + HfCl₄ → O–HfCl₃* + HCl", "sort": "exchange of its Cl with the face's O–H", "lengths_at_its_top_Å": {"O–H, parting": 1.46, "H–Cl, forming": 1.39, "Hf–O, forming": 2.03}, "barrier_eV": {"r²SCAN+rVV10": 0.84, "rev-vdW-DF2": 0.77, "optB88-vdW": 0.79, "HSE06-D3(BJ)": 0.87, "ωB97M-V": 0.91, "spread": "0.14 eV (17%)"}, "top_eV": {"r²SCAN+rVV10": -1.54, "rev-vdW-DF2": -1.2, "optB88-vdW": -1.44, "HSE06-D3(BJ)": -1.54, "ωB97M-V": -1.61, "spread": "0.41 eV (27%)"}, "reaction_energy_with_the_by_product_in_the_gas_eV": {"r²SCAN+rVV10": -1.49, "rev-vdW-DF2": -1.24, "optB88-vdW": -1.43, "HSE06-D3(BJ)": -1.56, "ωB97M-V": -1.68, "spread": "0.44 eV (30%)"}, "desorption_barrier_of_the_by_product_eV": {"r²SCAN+rVV10": 0.39, "rev-vdW-DF2": 0.37, "optB88-vdW": 0.43, "HSE06-D3(BJ)": 0.42, "ωB97M-V": 0.37, "spread": "0.06 eV (15%)"}, "vibrations": "from the clean face and estimated", "log10_prefactor_per_second_at_250_C": 13.1}, "log10_rate_of_the_fastest_reaction_per_site_per_second": {"r²SCAN+rVV10": [3.2, 4.1, 4.1], "rev-vdW-DF2": [3.8, 4.1, 4.1], "optB88-vdW": [3.6, 4.1, 4.1], "HSE06-D3(BJ)": [2.9, 4.0, 4.1], "ωB97M-V": [2.4, 3.9, 4.1], "spread": [1.4, 0.2, 0.0]}, "notes_on_the_results": {"doubts": ["A proton of the surface has already moved in the bound state, from which no path was searched, so a barrier from it is an upper limit, and a rate that waits on it a lower one.", "Other bonds changed too, or an inhibitor was pushed up, and the energies include that."]}}}, "precursor_on_a_layer_with_one_molecule_missing": {"Cu(111)": {"cell": "1.48 nm², with 164 atoms in the slab and its layer, 2×2 k-points and a cutoff of 510 eV", "not_searched": ["No attack on the inhibitor was searched, since none of the usual sorts suits it and this precursor."], "whole_molecule": {"held_by": "bonding of its Hf to the face's Cu and bonding of its Cl to the face's Cu", "shortest_distances_Å": {"its Hf to the face's Cu": 2.8}, "height_of_its_Hf_above_the_undisturbed_layer's_highest_heavy_atom_Å": -1.9, "bader_charge_of_the_bound_molecule_e": -0.41, "binding_energy_eV": {"r²SCAN+rVV10": -1.33, "rev-vdW-DF2": -0.74, "optB88-vdW": -0.87, "spread": "0.59 eV (44%)"}, "vibrations": "estimated", "desorption": {"log10_prefactor_per_second_at_250_C": 16.8, "log10_rate_constant_per_second": {"r²SCAN+rVV10": [1.8, 4.7, 6.6], "rev-vdW-DF2": [8.7, 10.3, 11.3], "optB88-vdW": [7.2, 9.1, 10.3], "spread": [6.9, 5.6, 4.7]}}}, "fastest_reaction_by_r²SCAN+rVV10_at_250_C": {"equation": "HfCl₄ → HfCl₃* + Cl*", "doubts": ["Some of these results are doubtful; see the notes after them."], "sort": "scission of its Hf–Cl bond", "lengths_at_its_top_Å": {"Hf–Cl, parting": 3.58}, "barrier_eV": {"r²SCAN+rVV10": 0.38, "rev-vdW-DF2": 0.4, "optB88-vdW": 0.42, "spread": "0.04 eV (11%)"}, "top_eV": {"r²SCAN+rVV10": -0.94, "rev-vdW-DF2": -0.34, "optB88-vdW": -0.44, "spread": "0.60 eV (64%)"}, "reaction_energy_eV": {"r²SCAN+rVV10": -1.38, "rev-vdW-DF2": -0.73, "optB88-vdW": -0.85, "spread": "0.65 eV (47%)"}, "vibrations": "from the clean face and estimated", "log10_prefactor_per_second_at_250_C": 13.1, "notes_on_the_results": {"doubts": ["By r²SCAN+rVV10 at 250 °C its product mostly falls back, so its rate rests on the assumed further step, and would be higher if that is quicker, as when its parts move apart on the metal or one of them desorbs.", "The search moved inhibitors by up to 3.2 Å across the face, and the energies include that. No barrier to those moves was calculated, so the layer may block more than this shows."]}}, "log10_rate_of_the_fastest_reaction_per_site_per_second": {"r²SCAN+rVV10": [0.9, 0.3, -1.6], "rev-vdW-DF2": [-4.4, -5.9, -6.8], "optB88-vdW": [-2.9, -4.7, -5.9], "spread": [5.3, 6.2, 5.2]}}, "SiO₂": "The cell holds one molecule, so this is the clean surface."}, "comparison": {"about": "These are calculated steps on ideal slabs, and no forecast of whether or where a film grows, even where the methods agree. A rule that we built on such steps called 22 of 50 published cases of selective deposition rightly (44%), where always saying “no selectivity” gets 25. What follows comes from the same states as the rates above. The precursor's uptake is how often an empty site gains it for at least a second. Where the bound molecule stays that long, every collision is assumed to count, less any that a calculated saddle before that state turns back. Otherwise it's the collisions times the chance of its likeliest reaction that leaves its central atom there. It has a range where a product can fall back or carry that atom off, or where the whole molecule, if it ignored its neighbours, would fill most sites but leaves within a second, as the further step that uses that state up takes a second or no time. Where r²SCAN+rVV10 has a by-product leave within that second, its calculated exit is the further step, and gives no range. By our own criterion the inhibitor stays where a lone molecule takes the layer's form within 100 s at 100 Pa, and then can't return to the gas within a second. A form that loses an H to a metal, or an acidic one to a bare metallic nitride's N or a metal's adsorbed O (whose hop to the metal is assumed), stays instead unless it's over 0.2 eV uphill in free energy, with that H adsorbed or gone as H₂ at 0.1 Pa, and always where we lack the H's energy. The layer is then taken to be complete, unless heat removes one of its molecules, or takes one over the top of a scission on a metal (other than a β hydrogen's), within a second, which may only thin it, and the precursor then has no rate. Nor has it where a form that wouldn't last crosses such a top, or loses one of two fragments other than H, sooner than it returns to the gas. Otherwise, where no form stays the surface is taken to be clean, though a few molecules may still break there, and where only another form does, whose layer wasn't calculated, the precursor has no rate. A layer is full by our own cut-off on what a further molecule gains, and a missing molecule's site is as it was before the inhibitor came. Further bonds, cross-links and reactions of a molecule's leftover ligands are left out, and only a few sorts of loss were searched. A form that has given off a by-product is assumed not to return, though on a hydroxylated oxide it might, by taking a neighbouring OH's proton.", "the_inhibitor's_fate": {"Cu(111)": {"note": "These leave out its decomposition, which has no calculated rate.", "r²SCAN+rVV10": ["stays unless it decomposes", "stays unless it decomposes", "stays unless it decomposes"], "rev-vdW-DF2": ["stays but may not fill its layer", "stays but may not fill its layer", "stays but may not fill its layer"], "optB88-vdW": ["stays unless it decomposes", "stays but may not fill its layer", "stays but may not fill its layer"]}, "SiO₂": {"note": "These leave out its decomposition, which has no calculated rate.", "r²SCAN+rVV10": ["stays", "stays", "doesn't stay"], "rev-vdW-DF2": ["stays", "stays", "doesn't stay"], "optB88-vdW": ["stays", "stays", "stays"], "HSE06-D3(BJ)": ["stays", "stays", "doesn't stay"], "ωB97M-V": ["stays", "stays", "doesn't stay"]}}, "log10_of_the_precursor's_uptake_on_Cu(111)_over_that_on_SiO₂": {"without the inhibitor": {"r²SCAN+rVV10": ["-3.0 to 0.0", "-5.5 to 0.0", "-7.1 to 0.0"], "rev-vdW-DF2": ["-8.7 to 0.1", "-9.8 to 0.4", "-10.1 to 0.9"], "optB88-vdW": ["-8.1 to 0.0", "-9.6 to 0.0", "-10.5 to 0.0"], "spread": [5.7, 4.3, 3.4]}}, "at_250_C": {"the inhibitor": "By r²SCAN+rVV10, on Cu(111) the inhibitor stays unless it decomposes, and on SiO₂ it stays. On Cu(111) the layer's form lasts only if the H that it loses is carried off. On Cu(111) H₂O removes a better-held molecule of the layer in about 10^1 s (C₅H₇N₂* + H₂O → IMe + OH*, +0.6 eV), which may only thin it, as it's crowded. What that leaves can differ from the calculated gap. On Cu(111) no rate is given for the layer's loss by heat. On SiO₂ one more molecule would still lower the free energy, by about 0.2 eV, so a real layer may be denser, and may block better. On SiO₂ the layer that we call full hides only 25% of the face, not counting any groups of the face's own. On SiO₂ no rate is given for the layer's loss by heat or H₂O.", "without the inhibitor": "By r²SCAN+rVV10, on Cu(111) the precursor is taken up by reacting (HfCl₄ → HfCl₃* + Cl*), at about 10^-1 s⁻¹, or at about 10^4 s⁻¹ if that product, which can fall back, is used up at once. On SiO₂ the precursor is taken up by reacting (O–H* + HfCl₄ → O–HfCl₃* + HCl), at about 10^4 s⁻¹. Its calculated uptake is left undecided between the two by all 3 methods."}}, "run_times": {"about": "Measured hours of all the calculations that this pair draws on, most of which other records share. A card is a GPU.", "programs": ["dft", "dft", "PET-MAD-S 1.6.0", "dft-python", "simple-dftd3 1.7"], "r²SCAN+rVV10": {"core_hours": 869.65}, "rev-vdW-DF2": {"core_hours": 134.38}, "optB88-vdW": {"core_hours": 119.78}, "HSE06-D3(BJ)": {"core_hours": 17.57, "card_hours": 0.04}, "ωB97M-V": {"core_hours": 28.25, "card_hours": 0.09}, "searches, and other runs": {"core_hours": 312.39, "card_hours": 0.17}}}